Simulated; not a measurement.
{"formula": "Sr2Si5N8", "space_group": "Pmn2_1", "property": "a U for most anions' p and metals' d shells, and the gap", "method": {"name": "ACBN0, starting from the crystal as relaxed in r²SCAN", "program": "Octopus 16.4; Quantum ESPRESSO 7.5", "run_in": "PBEsol+U by ACBN0", "as_run": ["Octopus calculated a U, less its J, for each shell below, from its own orbitals and occupations by ACBN0, self-consistently in PBEsol, without spin or spin–orbit coupling and with no atom moved."], "by_quantity": ["band gap: PBEsol with ACBN0's U's"], "in_general": "ACBN0 gives most anions' p shells and most metals' filled or filling d shells a U, from their Hartree–Fock energy, self-consistently in PBEsol without spin–orbit coupling. Its orbitals aren't orthogonalised, which can change gaps by 1 eV. A magnet starts from its ground state's order, and its orbitals' states aren't searched. On 67 crystals, four magnetic, our tests missed measured gaps by 0.5 eV on average, and by up to 2.4. Octopus calculates the U's and the bands, and Quantum ESPRESSO checks the gap with the same U's. Our own scripts read the gaps from them."}, "notes": ["Octopus calculated a U, less its J, for each shell below, from its own orbitals and occupations by ACBN0, self-consistently in PBEsol, without spin or spin–orbit coupling and with no atom moved.", "The band edges were sought on the k-mesh, and at the ground state's own edges and nearest valleys."], "values": {"band_gap_by_ACBN0_in_eV": 4.63, "mean_U_of_the_most_electronegative_anion's_p_shell_by_ACBN0_in_eV": 6.1}, "structure": {"cell": {"a": 5.707, "b": 6.834, "c": 9.331}, "sites": [["Sr", "2a", 0, 0.117, 0], ["Sr", "2a", 0, 0.1285, 0.3682], ["Si", "2a", 0, 0.5801, 0.9071], ["Si", "2a", 0, 0.5982, 0.4663], ["Si", "2a", 0, 0.9453, 0.6907], ["Si", "4b", 0.2482, 0.6672, 0.1854], ["N", "2a", 0, 0.414, 0.5951], ["N", "2a", 0, 0.5746, 0.0965], ["N", "2a", 0, 0.8093, 0.8462], ["N", "2a", 0, 0.8255, 0.5299], ["N", "4b", 0.2473, 0.0872, 0.6964], ["N", "4b", 0.2494, 0.5559, 0.3573]], "relaxed_in": "r²SCAN", "starting_structure": "a calculated one from the Materials Project"}, "notes_on_the_results": {"notes": ["Hubbard U: N1 2p 6.00, N2 2p 6.13, N3 2p 6.12, N4 2p 6.12, N5 2p 5.93 and N6 2p 6.16 eV. No other shell gets one. A state counts towards a U by its share on that shell, so the U is smaller, often by half, where the shell's band mixes with another.", "Band gap: those U's give 4.63 eV (Quantum ESPRESSO, which checks it, gives 4.65 eV). It is indirect, and the least direct one is 4.65 eV. In plain PBEsol, on the same structure, the gap is 3.16 eV."]}, "run_times": {"this_calculation": ["Octopus, PBEsol ACBN0 self-consistent DFT+U ground state with a second run without U (30 atoms, 16 k-points, 34×40×56 real-space grid): 33 min on 16 vCPUs (AMD EPYC)."]}}